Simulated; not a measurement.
{"formula": "MgCdSi2P4", "space_group": "I-4", "property": "point defect", "of": {"defect": "Li on Mg's site"}, "method": {"name": "HSE06 supercell at one k-point, with the atoms held where r²SCAN left them after a search in PBEsol, and corrected for its size", "program": "VASP 6.6.1, with our DFT code for the band gap and the permittivities, and pydefect 0.10.1 for the correction", "known_error": "Only two deep acceptors' levels were checked, which were 0.06 and 0.13 eV deeper than measured; it binds localised holes less deeply than our study in r²SCAN, by up to 2 eV in the widest gaps."}, "notes": ["Charges from +3 to −1 were calculated, in a supercell of 48 atoms whose images lie 10.4 Å apart. There, at one mean-value k-point, away from Γ, VASP relaxed 13 defect structures with PBEsol, and then, with r²SCAN, the best at each charge that the defect held. A relaxation stops, often at its first step in the second functional, once it is predicted to gain under 4 meV more in the first or 8 meV in the second, and that gain is counted. One that runs out of steps may have up to 50 meV left. The size correction (after Kumagai and Oba) uses a static permittivity of 10.9 to 11.1 by axis.", "Only the nearest neighbours are listed, so longer bonds may be left out.", "The remaining notes are on the crystal's structure and ground state.", "The gap in r²SCAN is typically 20 to 30% too narrow, by our tests."], "caution": "Some of these results are doubtful; see the notes after them.", "structure": {"cell": {"a": 5.702, "c": 10.355}, "sites": [["Mg", "2a", 0, 0, 0], ["Cd", "2c", 0, 0.5, 0.25], ["Si", "2b", 0, 0, 0.5], ["Si", "2d", 0, 0.5, 0.75], ["P", "8g", 0.2056, 0.253, 0.6231]], "relaxed_in": "r²SCAN", "starting_structure": "a calculated one from the Open Quantum Materials Database"}, "values": {"host_band_gap_eV": 2.11, "stable_charges": [0, -1], "further_charges_may_be_stable": true, "transition_levels": [{"charges": "0/-1", "above_valence_band_eV": null, "below_conduction_band_eV": null}]}, "ground_state": {"method": "r²SCAN", "program": "our DFT code", "energy_above_hull_meV_per_atom": 0, "magnetic_order": "none"}, "notes_on_the_results": {"notes": ["VASP then ran HSE06 on four of the defect's structures and on the perfect cell, with the atoms held. Those are the states that were stable in r²SCAN or might become so, and the hybrid hasn't tested any other charge. The valence-band top is the perfect cell's highest level, moved by r²SCAN's step from its k-point to the true top, and the gap of 2.1 eV is HSE06's by our DFT code.", "A carrier is widely spread in the hybrid. In so small a cell its exchange with itself and the size correction then make its level too deep, so that isn't settled. In our tests such acceptors came out 0.15 to 0.35 eV deeper than measured.", "As the Fermi level rises through the gap, the defect's charge goes from 0 to −1. (0/−1) isn't settled, and came out 0.28 eV above the valence-band top and 1.83 eV below the conduction-band bottom. No positive state was found to be stable in the gap (but no starting structure put a second hole into the first one's distortion).", "Counting from the valence-band top, the study from r²SCAN's energies, in the same gap, has (0/−1) at 0.21 eV. That study's energy at a charge of 0 isn't plain r²SCAN's, whose self-interaction tends to spread a carrier. The trapped hole's energy is taken from its orbital, as calculated in the same structure without that carrier.", "At a charge of −1, it has 4 P at 2.46 Å, where Mg had 4 P at 2.54 Å. At a charge of 0, with one unpaired electron and 38% of the atoms' spin on two P, it has 4 P at 2.46 to 2.49 Å, where Mg had 4 P at 2.54 Å.", "At a charge of 0 a carrier has a wide orbital, which in so small a cell gains up to 0.13 eV too much by exchange with itself, so it may be bound that much less."]}, "run_times": {"this_property": ["Our DFT code, r²SCAN single point (8 atoms, 4×4×4 k-mesh): 4 s on 4 vCPUs (AMD EPYC 9R05).", "Our DFT code, HSE06 single point with band energies (8 atoms, 4×4×4 k-mesh, bands at 2 k-points): 31 s on 16 vCPUs (AMD EPYC).", "Our DFT code, r²SCAN single point with band energies (8 atoms, 5×5×5 k-mesh, bands at 4 k-points): 8 s on 4 vCPUs (Intel Xeon 6975P-C).", "Our DFT code, r²SCAN DFPT Γ-point phonons, permittivity and Born charges with their ground state (8 atoms, 5×5×5 k-mesh, further k-points of its own for the field's response): 2.2 min on 4 vCPUs (Intel Xeon Platinum 8488C).", "pydefect, finite-size charge corrections, 18 runs: 2 to 3 s each on 4 vCPUs, summing to 39 s.", "Its runs, timed or not, include those on the perfect crystal, and the semilocal search for the defect's structures."]}}